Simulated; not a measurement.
{"formula": "Li2AgVCl6", "space_group": "R3", "property": "magnetic ordering temperature, exchange couplings and magnons", "method": {"name": "r²SCAN+U (U = 1 eV on V) fit to collinear orders' energies, with a classical Monte Carlo", "program": "The DFT code and UppASD 6.0.2", "known_error": "On oxides and fluorides with a U it was mostly too low, and came within a quarter of the measured ordering temperature for 7 of 9 in our first test but only 1 of 11 in a second, where it gave 0.1 to 2 times the measured one, and it was far too high for a ferromagnetic iodide."}, "notes": ["These values belong to the calculated collinear order, which may well not be the real one, and another order would have others.", "The couplings are from the energies of collinear orders, with the relaxed crystal held. 12 runs were made, in cells of up to 40 atoms. The k-meshes have 12 to 32 points.", "The Curie–Weiss temperature is much rougher than an ordering temperature, and can have the wrong sign where couplings compete.", "A coupling's neighbours are the number of such pairs that an atom of its first site has, on average.", "With the same couplings, quantum spins S would have mean-field and Curie–Weiss temperatures (S + 1)/S times as large as these classical ones.", "With a U the couplings and magnons may still be too strong. Classical spins order too low, which can hide that in the temperature.", "The remaining notes are on the crystal's structure and ground state.", "In our tests on five chlorides and bromides, the gap in r²SCAN with a U was up to 1.5 eV too narrow.", "r²SCAN+U can choose the wrong magnetic order, or give one to a crystal that really has none."], "caution": "The crystal's structure or ground state is in some doubt; see the notes after the results.", "values": {"curie_temperature_K": 2.3, "mean_field_temperature_K": 3.3, "curie_weiss_temperature_K": 3.3, "model_keeps_the_order": true, "magnon_bandwidth_meV": 2.2, "spin_wave_stiffness_meV_Å2": 4.4, "exchange_stiffness_pJ_per_m": 0.02, "mean_spins_with_what_they_induce_μB": {"V": 2.0}, "chief_couplings": [{"pair": "V–V", "distance_Å": 6.38, "neighbours": 6, "J_meV": -0.04}, {"pair": "V–V", "distance_Å": 6.9, "neighbours": 6, "J_meV": 0.17}, {"pair": "V–V", "distance_Å": 9.4, "neighbours": 6, "J_meV": 0.02}]}, "structure": {"cell": {"a": 6.381, "c": 17.503}, "sites": [["Li", "3a", 0, 0, 0], ["Li", "3a", 0, 0, 0.4853], ["Ag", "3a", 0, 0, 0.194], ["V", "3a", 0, 0, 0.6789], ["Cl", "9b", 0.0077, 0.3215, 0.7519], ["Cl", "9b", 0.0225, 0.7135, 0.5944]], "relaxed_in": "r²SCAN+U (U = 1 eV on V)", "starting_structure": "a calculated one from the Alexandria database"}, "ground_state": {"method": "r²SCAN+U", "program": "dft", "energy_above_hull_meV_per_atom": 18, "magnetic_order": "ferromagnetic", "kind_of_order_is_decided_in_this_method": false}, "notes_on_the_results": {"notes": ["They are fitted to E = −Σ J e·e over pairs of unit vectors, so a positive J favours parallel spins. There are 3 couplings, out to 9.4 Å, which take in those of longer bonds. The fit misses the energies by 0.00 meV per spin, where those energies span 1.1 meV per spin.", "All of one atom's couplings add up to: V +0.87 meV.", "In the model this order is stable against every small turn, so no spiral, canting or other order lies lower.", "The magnons are from linear spin-wave theory without anisotropy. Their stiffness is the geometric mean of three principal values that run from 2.1 to 19 meV Å².", "The remaining notes are on the crystal's structure and ground state.", "The magnetic order is undecided, since the lowest states are too close to rank with confidence.", "The gap depends on the order: in r²SCAN+U and on the same k-points, another state, with opposed spins and no net moment, has a gap that is 0.12 eV wider."]}, "run_times": {"this_property": ["r²SCAN+U single point, 10 runs (spin-polarised): from 15 s (20 atoms, 24 k-points) to 74 s (40 atoms, 12 k-points) on 16 vCPUs (Intel Xeon), summing to 6.3 min.", "r²SCAN+U single point, 2 runs (20 atoms, 32 k-points, spin-polarised): 36 to 68 s each on 4 vCPUs (Intel Xeon).", "UppASD, classical Heisenberg Monte Carlo temperature scan with the model's ground state and spin waves (1 spin and 9 couplings per cell, supercells of some thousands of spins): 25 s on 16 vCPUs (AMD EPYC).", "Together these used 1.9 vCPU-hours."]}}